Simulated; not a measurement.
{"formula": "Hf2ZrFe3", "space_group": "P4/mmm", "property": "magnetic ground state among collinear orders", "method": {"name": "r²SCAN", "program": "dft", "known_error": "On metals of V to Ni other than oxides and halides in our tests, it told rightly whether a magnet has a net moment or is an antiferromagnet in 82 of 96, made strong magnets' net moments 14% too large on average, and gave moments to 13 of 22 that have no magnetic order. Its competing phases and elements may have used any of our builds. Put on one zero, their energies agreed within 0.13 meV per atom in nine of ten, but about one magnetic run in fifty ended in another state."}, "notes": ["The moments are spins alone, and a site's is that within a sphere whose radius is about 0.4 of its atom's shortest bond.", "A label such as Fe1 counts that element's sites, in the structure's order.", "The values with spin–orbit coupling rest on a further run, with no atom moved and the spins started along c. All the others leave it out.", "r²SCAN puts the magnetic metals Cr, Fe and Co too low in energy beside many of their compounds, so one that has been made can seem unstable, most of all where that element is among its competing phases.", "Plain r²SCAN's moments in the antiferromagnetic metals that we tested were about right where the measured ones are large, but 1 to 2 μB too high where those are about 2 μB or less. Plain r²SCAN also gives moments, small or large, to many metals that have no magnetic order."], "caution": "Some of these results are doubtful; see the notes after them.", "values": {"magnetic_order": "antiferromagnetic", "kind_of_order_is_decided_in_this_method": true, "net_moment_μB_per_formula_unit": 0.0, "site_moments_μB": {"Fe1": [1.07, -1.07], "Fe2": [1.18, -1.18]}, "with_spin_orbit": {"sizes_of_spin_moments_μB": {"Fe": {"from": 1.06, "to": 1.19}}}, "without_it_on_the_same_k_points": {"sizes_of_spin_moments_μB": {"Fe": {"from": 1.05, "to": 1.19}}}, "list_of_orders": [{"order": "the ground state's order (spins opposed in all of the Fe1–Fe2 pairs at 3.10 Å, none of the Fe1–Fe1 pairs at 3.16 Å and 1/5 of the Fe2–Fe2 pairs at 3.16 Å)", "energy_meV_per_magnetic_atom": -15.9}, {"order": "spins opposed in none of the Fe1–Fe2 pairs at 3.10 Å, half of the Fe1–Fe1 pairs at 3.16 Å and 2/5 of the Fe2–Fe2 pairs at 3.16 Å", "energy_meV_per_magnetic_atom": -7.5}, {"order": "spins opposed in 1/5 of the Fe2–Fe2 pairs at 3.16 Å (1.1 μB on only 2/3 of the Fe)", "energy_meV_per_magnetic_atom": -7.2}, {"order": "spins opposed in all of the Fe1–Fe2 pairs at 3.10 Å, none of the Fe1–Fe1 pairs at 3.16 Å and none of the Fe2–Fe2 pairs at 3.16 Å", "energy_meV_per_magnetic_atom": 0}]}, "structure": {"cell": {"a": 3.163, "c": 9.374}, "sites": [["Hf", "2g", 0, 0, 0.3344], ["Zr", "1a", 0, 0, 0], ["Fe", "1d", 0.5, 0.5, 0.5], ["Fe", "2h", 0.5, 0.5, 0.1687]], "relaxed_in": "r²SCAN", "starting_structure": "a calculated one from the Alexandria database"}, "ground_state": {"method": "r²SCAN", "program": "dft", "energy_above_hull_meV_per_atom": 106}, "notes_on_the_results": {"notes": ["By their coarse meshes of k-points, the list's energies can be several meV off.", "Spins are opposed in all of the Fe1–Fe2 pairs at 3.11 Å and in none of the Fe1–Fe1 pairs at 3.16 Å. The spins form alternating (001) layers, 3.2 Å apart.", "This is the lowest state found from 18 collinear starts. The list's distances and energies, per Fe, are from rougher runs with fewer k-points, on the structure relaxed from parallel spins. With the two compared states relaxed and with the full k-points, this state lies 48 meV per Fe below the state whose large Fe spins are parallel. The list leaves out further states, from +8.8 up."]}}